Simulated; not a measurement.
{"formula": "Sr2CaMoO6", "space_group": "P2_1/c", "property": "point defect", "of": {"defect": "N on O's site", "site": ["O", "4e", 0.3644, 0.2322, 0.0475]}, "method": {"name": "HSE06 supercell at one k-point, with the atoms held where r²SCAN left them after a search in PBEsol, and corrected for its size", "program": "VASP 6.6.1, with our DFT code for the band gap and the permittivities, and pydefect 0.10.1 for the correction", "known_error": "Only two deep acceptors' levels were checked, which were 0.06 and 0.13 eV deeper than measured."}, "notes": ["The remaining notes are on the crystal's structure and ground state.", "The gap in r²SCAN is typically 20 to 30% too narrow, by our tests."], "caution": "Some of these results are doubtful; see the notes after them.", "structure": {"cell": {"a": 5.749, "b": 5.871, "c": 9.979, "beta": 124.98}, "sites": [["Sr", "4e", 0.2583, 0.044, 0.7486], ["Ca", "2a", 0, 0, 0], ["Mo", "2d", 0.5, 0, 0.5], ["O", "4e", 0.191, 0.0268, 0.2733], ["O", "4e", 0.2714, 0.687, 0.04], ["O", "4e", 0.3644, 0.2322, 0.0475]], "relaxed_in": "r²SCAN", "starting_structure": "a measured one from the Crystallography Open Database"}, "values": {"host_band_gap_eV": 3.78, "stable_charges": [3, 2, -1], "further_charges_may_be_stable": true, "transition_levels": [{"charges": "+3/+2", "above_valence_band_eV": 1.21, "below_conduction_band_eV": 2.57}, {"charges": "+2/-1", "above_valence_band_eV": 2.11, "below_conduction_band_eV": 1.68}]}, "ground_state": {"method": "r²SCAN", "program": "our DFT code", "energy_above_hull_meV_per_atom": 0, "magnetic_order": "none"}, "notes_on_the_results": {"notes": ["Charges from +3 to −1 were calculated, in a supercell of 80 atoms whose images lie 11.5 Å apart. There, at one mean-value k-point, away from Γ, VASP relaxed 17 defect structures with PBEsol, and then, with r²SCAN, the best at each charge that the defect held. A relaxation stops, often at its first step in the second functional, once it is predicted to gain under 4 meV more in the first or 8 meV in the second, and that gain is counted. One that runs out of steps may have up to 50 meV left. The size correction (after Kumagai and Oba) uses a static permittivity of 21 to 25 by axis. Of three sites it is on the one that is lowest at a charge of −1, by 0.02 and 0.06 eV in PBEsol. Its other charges were started only there, and on another site its levels may differ.", "VASP then ran HSE06 on five of the defect's structures and on the perfect cell, with the atoms held. Those are the states that were stable in r²SCAN or might become so, and the hybrid hasn't tested any other charge. The valence-band top is the perfect cell's highest level, moved by r²SCAN's step from its k-point to the true top, and the gap of 3.8 eV is HSE06's by our DFT code.", "As the Fermi level rises through the gap, the defect's charge goes from +3 to +2, then −1. (+3/+2) lies 1.21 eV above the valence-band top and 2.57 eV below the conduction-band bottom. (+2/−1) lies 2.11 eV above the valence-band top and 1.68 eV below the conduction-band bottom. It takes more than one electron at once (negative U), and there the charge +1 lies 0.03 eV higher and 0 lies 0.45 eV higher.", "Counting from the valence-band top, the study from r²SCAN's energies, in the same gap, has (+3/+2) at 1.02 eV; (+2/−1) at 2.02 eV.", "At a charge of −1, it has 1 Mo at 1.76 Å, 1 Ca at 2.35 Å and 2 Sr at 2.59 to 2.78 Å, where O had 1 Mo at 1.93 Å, 1 Ca at 2.31 Å and 2 Sr at 2.53 to 2.74 Å. At a charge of +2, with one unpaired electron and 61% of the atoms' spin on one N, it has 1 O at 1.36 Å and 1 Mo at 2.05 Å, where O had 1 Mo at 1.93 Å, 1 Ca at 2.31 Å and 2 Sr at 2.53 to 2.74 Å (of which 2 Sr are now 3.55 Å away and 1 Ca is now 2.56 Å away), and lies 1.0 Å off the site. At a charge of +3, it has 2 O at 1.39 to 1.53 Å and 1 Mo at 1.98 Å, where O had 1 Mo at 1.93 Å, 1 Ca at 2.31 Å and 2 Sr at 2.53 to 2.74 Å (of which 2 Sr are now 3.33 to 3.93 Å away and 1 Ca is now 2.73 Å away), and lies 1.0 Å off the site, and one O atom has moved 0.8 Å towards the defect's site.", "At a charge of −1, HSE06 leaves a force of 1.1 eV/Å, net of any in the perfect cell, on an atom, so that state might gain up to some tenths of an eV by relaxing.", "No charge more positive than +3 was calculated, though it may reach one, so a level may be missing. Only the nearest neighbours are listed, so longer bonds may be left out.", "In the study in r²SCAN, the last hole at a charge of +3 is bound hardly more deeply, if at all, than one that traps itself in the perfect crystal, which gains 0.89 eV with its self-interaction avoided. So it may belong or pass to the host, and that charge may not be stable. In such a compound of Mo, HSE06's gap may be too wide as well as too narrow, and the levels' depths err with it."]}, "run_times": {"this_property": ["Our DFT code, r²SCAN single point (20 atoms, 36 k-points): 19 s on 4 vCPUs (AMD EPYC).", "Our DFT code, HSE06 single point with band energies (20 atoms, 36 k-points, bands at 6 k-points): 3.0 min on 16 vCPUs (AMD EPYC).", "Our DFT code, r²SCAN single point with band energies (20 atoms, 64 k-points, bands at 4 k-points): 29 s on 4 vCPUs (AMD EPYC).", "Our DFT code, r²SCAN DFPT Γ-point phonons, permittivity and Born charges with their ground state (20 atoms, 60 k-points, further k-points of its own for the field's response): 63 s on 16 vCPUs (AMD EPYC).", "pydefect, finite-size charge corrections, 22 runs: 2 to 3 s each on 4 vCPUs, summing to 49 s.", "Its runs, timed or not, include those on the perfect crystal, and the semilocal search for the defect's structures."]}}